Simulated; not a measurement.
{"what": "The passage of one Sb atom through monolayer 1H-MoTe₂ with one Mo vacancy.", "series": ["Metals through monolayer 1H-MoTe₂ with one Mo vacancy (the metal changes)", "Sb through openings in monolayer 1H-MoTe₂ (the opening changes)", "Sb through sheets with one metal vacancy (the sheet changes)"], "method": "Plane-wave PAW DFT in our DFT code, with a smooth cutoff about 450 eV, Gaussian smearing of 0.01 eV, a dipole correction and a search for lower electronic states at each minimum and top. Structures, and every value that names no other method, are from r²SCAN+rVV10 on Γ alone, at its own lattice constant. The values of HSE06+rVV10, rev-vdW-DF2, RPBE are single points at those structures, and not their own minima or saddles. HSE06's rVV10 has our DFT code's own fitted damping. RPBE has no dispersion. Each value under energies includes the change that r²SCAN+rVV10 gave on a Γ-centred 3×3 k-mesh. The periodic cell is neutral, with one guest, and the sheet free-standing, with no substrate, metal film or field. Energies are static, with no zero-point or thermal terms, and with collinear spin and no spin–orbit coupling.", "search": "The learned potential PET-MAD-S 1.6 proposed the structures: it dropped the atom on up to ten spots of each face (or of one, where they're alike) and put it at 16 random places in the sheet, all within 2.6 Å of the defect's middle, and relaxed 2 ways through, of which 1 had its minima relaxed in DFT. The minima and tops given here were then relaxed in r²SCAN+rVV10, with every atom free and the cell fixed, the tops by a climbing elastic band. The atom was also dropped into the widest channel in r²SCAN+rVV10 itself. The path is the lowest over all those hops, which may be joined through copies by symmetry. Hops that looked far lower than the highest weren't climbed. No path was tried on which the atom stays behind in place of one of the sheet's, so a lower route may exist.", "lab_check": "The barriers are unchecked, as we found no measured one for a metal's passage through a known opening. Against related measurements, mostly on supported sheets or bulk crystals, r²SCAN+rVV10 missed two of our marks. Taking a top under the free atom's energy plus 0.3 eV as passable, it gave 4 of 5 reported outcomes (3 of them inferred with DFT's help), but not the only one that was blocked, Au at bilayer silica. For K on graphene it gave a binding 46% (0.46 eV) stronger, and a height just over 7% lower, than those on graphite, against marks of 25% and 7%. It met our marks on 6 bond lengths in graphene's holes (1.2% off on average; 4 are EXAFS fits of N-doped carbon powders) and on adatoms' sites and magnetism (5 of 6 right, but not Co's site).", "known_errors": "The search can miss a lower path or minimum. A second one, with other random starts and twice the effort, moved 5 of 58 random cases' barriers by over 0.1 eV: one down by 0.4 eV (53%), and four up by 8 to 14%. Another learned potential led DFT to a barrier over 0.1 eV lower in 2 of 27 (by 4 to 5%), and to such a deeper minimum in 1 of 28 (by 7% of its binding). Cells about twice as large moved 10 barriers by 0.05 eV on average (1.5% of their mean, but 45% of the smallest), and their binding energies by up to 7%, though the cases that depend most on the k-mesh weren't among them. In 4 cases VASP, on the same structures, differed by up to 0.02 eV in the barrier (at most 8%) and up to 0.13 eV in the binding energy (29% of that one).", "definitions": "A minimum counts if the guest has pulled none of the sheet's atoms from its place and lies within 3.4 Å of the defect's axis, or else only where no other was found. A landing is the lowest such one that an atom dropped from that side relaxed into, which can lie within the sheet, or at which the proposed paths stopped at over 2.3 Å from the middle on that side, if the way from there has the same top. A barrier is the path's top over that landing, so it leaves out the energy to get away again afterwards. The binding energy is the free atom's and the empty sheet's, less that of the deepest minimum that counts, which needn't lie on the path. A height is over the sheet's middle plane, as that lies about the atom. The solid metal is rhombohedral Sb.", "empty_sheet": {"cell": "Te42Mo20", "unstrained_lattice_constant_A": 3.54, "faces_are_alike": true, "widest_straight_channel_radius_to_the_nuclei_A": 2.06, "cell_moment_muB": {"r²SCAN+rVV10": 4.0, "HSE06+rVV10": 4.0, "rev-vdW-DF2": 4.0, "RPBE": 4.0}, "highest_filled_and_lowest_empty_level_from_the_upper_vacuum_eV": {"r²SCAN+rVV10": [-4.87, -4.43], "HSE06+rVV10": [-5.09, -4.28]}, "about": "This is the lowest form that was found from starts near the plain cut. One whose atoms have hopped to other sites could be lower.", "largest_move_as_the_opening_relaxed_A": 0.32}, "free_atom_moment_muB": {"r²SCAN+rVV10": 3.0, "HSE06+rVV10": 3.0, "rev-vdW-DF2": 3.0, "RPBE": 3.0}, "outcome": "A trap lies on the path, out of which the atom has to climb about 2.1 eV in r²SCAN+rVV10, more than the barrier from above. In r²SCAN+rVV10 the opening holds the atom 2.8 eV more tightly than the perfect sheet does, so getting away costs more than passing.", "energies": {"barrier_from_above_eV": {"r²SCAN+rVV10": 0.97, "HSE06+rVV10": 0.85, "rev-vdW-DF2": 0.95, "RPBE": 1.08}, "binding_energy_eV": {"r²SCAN+rVV10": 3.16, "HSE06+rVV10": 3.86, "rev-vdW-DF2": 3.3, "RPBE": 2.37}, "top_over_the_free_atom_eV": {"r²SCAN+rVV10": -1.06, "HSE06+rVV10": -1.59, "rev-vdW-DF2": -1.21, "RPBE": -0.36}, "top_over_the_deepest_minimum_eV": {"r²SCAN+rVV10": 2.1, "HSE06+rVV10": 2.28, "rev-vdW-DF2": 2.09, "RPBE": 2.01}, "deepest_minimum_over_the_solid_metal_eV": {"r²SCAN+rVV10": -0.37}, "top_over_the_solid_metal_eV": {"r²SCAN+rVV10": 1.73}, "deepest_minimum_over_an_adatom_on_the_perfect_sheet_eV": {"r²SCAN+rVV10": -2.76, "HSE06+rVV10": -3.37, "rev-vdW-DF2": -2.72, "RPBE": -2.38}, "top_over_an_adatom_on_the_perfect_sheet_eV": {"r²SCAN+rVV10": -0.66, "HSE06+rVV10": -1.09, "rev-vdW-DF2": -0.63, "RPBE": -0.37}}, "agreement": {"barrier_from_above": "The 4 functionals span 0.23 eV (24% of r²SCAN+rVV10's value), and agree on the sign.", "binding_energy": "The 4 functionals span 1.49 eV (47% of r²SCAN+rVV10's value), and agree on the sign.", "top_over_the_free_atom": "The 4 functionals span 1.23 eV (116% of r²SCAN+rVV10's value), and agree on the sign."}, "landing_from_above": {"height_A": 2.88, "nearest_neighbours_A": {"Te": [2.75, 2.76, 2.76]}, "guest_hirshfeld_moment_muB": 0.01, "guest_bader_charge_e": 0.35, "largest_move_of_a_sheet_atom_A": 0.85, "cell_moment_muB": {"r²SCAN+rVV10": 1.0, "HSE06+rVV10": 1.0, "rev-vdW-DF2": 1.0, "RPBE": 1.0}, "highest_filled_and_lowest_empty_level_from_the_upper_vacuum_eV": {"r²SCAN+rVV10": [-4.68, -4.27], "HSE06+rVV10": [-4.99, -4.18]}}, "deepest_minimum": {"height_A": -0.0, "nearest_neighbours_A": {"Te": [2.89, 2.89, 2.9, 2.9, 2.91, 2.91]}, "guest_hirshfeld_moment_muB": 0.0, "guest_bader_charge_e": 0.67, "largest_move_of_a_sheet_atom_A": 0.48, "cell_moment_muB": {"r²SCAN+rVV10": 1.0, "HSE06+rVV10": 1.0, "rev-vdW-DF2": 1.0, "RPBE": 1.0}, "highest_filled_and_lowest_empty_level_from_the_upper_vacuum_eV": {"r²SCAN+rVV10": [-4.83, -4.41], "HSE06+rVV10": [-5.14, -4.39]}}, "top_of_the_path": {"height_A": 1.82, "nearest_neighbours_A": {"Te": [2.69, 2.69, 2.7]}, "guest_hirshfeld_moment_muB": 0.46, "guest_bader_charge_e": 0.24, "largest_move_of_a_sheet_atom_A": 0.93, "cell_moment_muB": {"r²SCAN+rVV10": 1.0, "HSE06+rVV10": 1.0, "rev-vdW-DF2": 3.0, "RPBE": 1.0}, "highest_filled_and_lowest_empty_level_from_the_upper_vacuum_eV": {"r²SCAN+rVV10": [-4.65, -4.25], "HSE06+rVV10": [-4.88, -4.2]}, "energy_of_bending_the_sheet_alone_eV": 1.76}, "path": {"about": "From above to below, in r²SCAN+rVV10, without the finer mesh. Energies count from the landing from above, and the images' include the smearing's entropy.", "steps": [{"minimum_eV": 0.0, "height_A": 2.88, "nearest_neighbours_A": {"Te": [2.75, 2.76, 2.76]}}, {"hop": "climbed", "top_eV": 0.92, "images_height_A": [2.88, 2.47, 1.82, 1.0, 0.36, -0.0], "images_eV": [0.0, 0.29, 0.92, -0.06, -0.94, -1.18], "images_cell_moment_muB": [1.0, 1.0, 1.0, 1.0, 1.0, 1.0]}, {"minimum_eV": -1.18, "height_A": -0.0, "nearest_neighbours_A": {"Te": [2.89, 2.89, 2.9, 2.9, 2.91, 2.91]}}, {"hop": "a copy of another by symmetry", "top_eV": 0.92, "images_height_A": [0.0, -0.36, -1.0, -1.82, -2.47, -2.88], "images_eV": [-1.18, -0.94, -0.06, 0.92, 0.29, 0.0], "images_cell_moment_muB": [1.0, 1.0, 1.0, 1.0, 1.0, 1.0]}, {"minimum_eV": 0.0, "height_A": -2.88, "nearest_neighbours_A": {"Te": [2.75, 2.76, 2.76]}}], "crosses_this_far_from_the_axis_A": 0.0}, "structures": {"about": "Cartesian positions in Å, from r²SCAN+rVV10, of the guest and of 24 of the sheet's atoms about its way.", "cell": [[15.928, 3.065, 0.0], [-10.619, 12.261, 0.0], [0.0, 0.0, 18.0]], "empty": ["Te 1.80 -1.00 1.67", "Te 1.80 -1.00 -1.67", "Mo -1.86 3.22 0.00", "Te 0.00 1.91 1.51", "Te 0.00 1.90 -1.51", "Mo 3.71 -0.03 0.00", "Te 5.37 -1.05 1.85", "Te 5.37 -1.05 -1.85", "Mo 1.85 3.23 0.00", "Te 3.54 2.03 1.79", "Te 3.54 2.03 -1.79", "Te -3.57 -4.09 1.83", "Te -3.57 -4.09 -1.83", "Mo -1.83 -3.14 0.00", "Te 0.00 -4.06 1.80", "Te 0.00 -4.06 -1.80", "Mo -3.72 -0.03 0.00", "Te -1.80 -1.00 1.67", "Te -1.80 -1.00 -1.67", "Te -3.55 2.03 1.79", "Te -3.55 2.03 -1.79", "Mo 1.83 -3.14 0.00", "Te 3.58 -4.09 1.83", "Te 3.57 -4.09 -1.83"], "landing_from_above": ["Sb 0.00 0.00 3.08", "Te 2.21 -1.27 2.02", "Te 1.70 -0.98 -1.50", "Mo -1.83 3.19 0.05", "Te 0.00 2.56 2.05", "Te 0.00 1.91 -1.46", "Mo 3.69 0.00 0.05", "Te 5.45 -1.04 1.81", "Te 5.31 -1.02 -1.85", "Mo 1.82 3.20 0.05", "Te 3.56 2.06 1.82", "Te 3.48 2.03 -1.78", "Te -3.61 -4.19 1.80", "Te -3.53 -4.08 -1.84", "Mo -1.80 -3.18 0.05", "Te 0.01 -4.12 1.83", "Te 0.01 -4.04 -1.80", "Mo -3.69 -0.02 0.05", "Te -2.21 -1.27 2.03", "Te -1.70 -0.98 -1.50", "Te -3.56 2.05 1.81", "Te -3.50 2.01 -1.77", "Mo 1.81 -3.18 0.05", "Te 3.62 -4.20 1.79", "Te 3.54 -4.09 -1.83"], "deepest_minimum": ["Sb 0.01 0.00 0.00", "Te 1.99 -1.15 1.79", "Te 1.99 -1.15 -1.79", "Mo -1.85 3.24 0.00", "Te 0.00 2.30 1.78", "Te 0.00 2.30 -1.79", "Mo 3.76 -0.07 0.00", "Te 5.41 -1.06 1.87", "Te 5.41 -1.06 -1.87", "Mo 1.81 3.30 0.00", "Te 3.50 2.04 1.76", "Te 3.50 2.03 -1.75", "Te -3.60 -4.14 1.85", "Te -3.60 -4.14 -1.85", "Mo -1.88 -3.21 0.00", "Te 0.01 -4.09 1.78", "Te 0.01 -4.09 -1.78", "Mo -3.72 -0.04 0.00", "Te -1.96 -1.14 1.78", "Te -1.96 -1.14 -1.78", "Te -3.54 2.03 1.78", "Te -3.54 2.03 -1.78", "Mo 1.89 -3.21 0.00", "Te 3.62 -4.16 1.83", "Te 3.62 -4.16 -1.83"], "top_of_the_path": ["Sb 0.04 -0.03 2.02", "Te 2.38 -1.38 2.06", "Te 1.72 -0.99 -1.43", "Mo -1.88 3.18 0.07", "Te -0.04 2.66 2.04", "Te -0.02 2.00 -1.52", "Mo 3.75 -0.08 0.06", "Te 5.52 -1.07 1.84", "Te 5.34 -1.04 -1.87", "Mo 1.77 3.27 0.04", "Te 3.52 2.05 1.78", "Te 3.45 2.00 -1.74", "Te -3.65 -4.22 1.84", "Te -3.54 -4.09 -1.87", "Mo -1.91 -3.17 0.04", "Te 0.01 -4.08 1.79", "Te 0.02 -4.00 -1.74", "Mo -3.69 0.03 0.07", "Te -2.32 -1.30 2.04", "Te -1.73 -0.98 -1.52", "Te -3.61 2.07 1.85", "Te -3.52 2.02 -1.78", "Mo 1.96 -3.21 0.06", "Te 3.70 -4.25 1.83", "Te 3.59 -4.11 -1.86"]}, "run_times": ["relaxation with r²SCAN+rVV10 in our DFT code (3 atoms): 9 s on 8 vCPUs (AMD EPYC).", "starting structures, relaxed by the learned potential PET-MAD-S 1.6 (62 atoms): 40 s on 4 vCPUs (AMD EPYC).", "r²SCAN+rVV10 relaxations in our DFT code, with searches for lower electronic states, 25 runs (62 to 63 atoms): 270 to 1,646 s each on 16 vCPUs (AMD EPYC, Intel Xeon).", "a search for resting places and paths, by the learned potential PET-MAD-S 1.6 (63 atoms): 166 s on 8 vCPUs (AMD EPYC).", "r²SCAN+rVV10 climbing elastic band in our DFT code, with a search for lower electronic states at its top (63 atoms): 4,613 s on 16 vCPUs (AMD EPYC).", "single points in our DFT code, with searches for lower electronic states, by r²SCAN+rVV10, rev-vdW-DF2, RPBE, 5 runs (1 to 63 atoms): 48 to 3,855 s each on 16 vCPUs (AMD EPYC, AMD EPYC 9755, Intel Xeon).", "HSE06+rVV10 single point in our DFT code, started from r²SCAN+rVV10's, with searches for lower electronic states, 3 runs (63 atoms): 98 to 102 s each on one H100.", "single points in our DFT code, with searches for lower electronic states, by r²SCAN+rVV10 (62 atoms): 817 s on 16 vCPUs (Intel Xeon).", "HSE06+rVV10 single point in our DFT code, started from r²SCAN+rVV10's, with searches for lower electronic states, 2 runs (1 to 62 atoms): 15 to 86 s each on one H200.", "r²SCAN+rVV10 relaxation of the solid metal in our DFT code (2 atoms): 16 s on 8 vCPUs (AMD EPYC)."]}